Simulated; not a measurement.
{"formula": "C16H13N3O2", "space_group": "P-1", "property": "orbital make-up of the electronic states", "method": {"name": "r²SCAN+rVV10, with Löwdin's projections of the states", "program": "our DFT code", "known_error": "In our tests on 61 crystals, our DFT code and VASP agreed within 0.05 eV on a centre and 1 point on a share nine times in ten, but another choice of orbitals often changes a share by 10 to 60% of itself, and typically moves a centre by 0.1 eV, or by 0.3 for an early metal's d and 0.7 for a metal's p."}, "notes": ["Our DFT code projects the states on free atoms' orbitals, made orthogonal by Löwdin's method, and our own script averages over energy, so counts and shares are approximate.", "A shell's centre is the mean energy of the middle 80% of its filled states, over all its element's atoms, and its marks are the means around their 10% and 90% points. Its count includes its share of the bonds, so a formally empty shell has one too.", "What a shell has below the lowest energy that is counted, as in the 2s bands of N, O and F, is left out, so its count can be short.", "Energies are from the valence-band top, and states are counted down to −12 eV. A shell may have gaps between its marks, so its centre is a mean and needn't be a level. Weight in a distant band can pull a mark far out, and the centre too.", "The shares of the highest filled and the lowest empty state are means over any states that are degenerate with them. Those within 0.3 eV can differ, since a flatter band nearby can outweigh that state.", "The rest of the states lies in shells that aren't named, such as most elements' outer s, or in no orbital, as between the atoms."], "caution": "The crystal's structure or ground state is in some doubt; see the notes after the results.", "values": {"filled_shells": {"C 2p": {"electrons_per_atom": 2.8, "centre_eV": -5.01, "lower_mark_eV": -9.4, "upper_mark_eV": -1.3}, "H 1s": {"electrons_per_atom": 0.7, "centre_eV": -5.64, "lower_mark_eV": -9.6, "upper_mark_eV": -3.1}, "O 2p": {"electrons_per_atom": 4.3, "centre_eV": -3.96, "lower_mark_eV": -8.8, "upper_mark_eV": -1.8}, "N 2p": {"electrons_per_atom": 2.9, "centre_eV": -4.65, "lower_mark_eV": -9.0, "upper_mark_eV": -0.7}}, "shares_within_0.3_eV_of_the_valence_band_top_percent": {"C 2p": 50, "N 2p": 38, "H 1s": 4, "the rest": 8}, "shares_within_0.3_eV_of_the_conduction_band_bottom_percent": {"O 2p": 41, "C 2p": 30, "N 2p": 26, "the rest": 3}, "shares_of_the_highest_filled_state_percent": {"C 2p": 45, "N 2p": 42, "H 1s": 4, "the rest": 9}, "shares_of_the_lowest_empty_state_percent": {"O 2p": 41, "C 2p": 31, "N 2p": 25, "H 1s": 1, "the rest": 3}}, "structure": {"cell": {"a": 7.757, "b": 9.697, "c": 9.813, "alpha": 119.21, "beta": 94.82, "gamma": 91.56}, "sites": [["C", "2i", 0.0368, 0.2191, 0.2191], ["C", "2i", 0.0576, 0.8086, 0.2781], ["C", "2i", 0.0805, 0.7575, 0.896], ["C", "2i", 0.1021, 0.7296, 0.1241], ["C", "2i", 0.1249, 0.768, 0.3879], ["C", "2i", 0.2143, 0.6063, 0.0812], ["C", "2i", 0.234, 0.6449, 0.3446], ["C", "2i", 0.2536, 0.5189, 0.9143], ["C", "2i", 0.2656, 0.7315, 0.8663], ["C", "2i", 0.2794, 0.5656, 0.1921], ["C", "2i", 0.325, 0.9883, 0.8653], ["C", "2i", 0.3557, 0.8296, 0.8123], ["C", "2i", 0.4099, 0.075, 0.809], ["C", "2i", 0.4486, 0.1535, 0.3557], ["C", "2i", 0.4718, 0.7584, 0.7014], ["C", "2i", 0.4764, -0.0047, 0.3036], ["H", "2i", -0.0223, 0.9027, 0.8021], ["H", "2i", -0.0082, 0.7026, 0.6608], ["H", "2i", 0.0337, 0.1009, 0.6914], ["H", "2i", 0.0888, 0.83, 0.5064], ["H", "2i", 0.1707, 0.2459, 0.2088], ["H", "2i", 0.1333, 0.4688, 0.8341], ["H", "2i", 0.2347, 0.046, 0.9512], ["H", "2i", 0.281, 0.6082, 0.4282], ["H", "2i", 0.333, 0.4214, 0.8959], ["H", "2i", 0.3652, 0.4701, 0.1579], ["H", "2i", 0.386, 0.1981, 0.8527], ["H", "2i", 0.4118, 0.931, 0.3515], ["H", "2i", 0.4938, 0.6348, 0.6569], ["O", "2i", 0.2748, 0.1567, 0.5367], ["O", "2i", 0.314, 0.3729, 0.5257], ["N", "2i", 0.0159, 0.7638, 0.0153], ["N", "2i", 0.3377, 0.2333, 0.4813], ["N", "2i", 0.3499, 0.6262, 0.879]], "relaxed_in": "r²SCAN+rVV10", "starting_structure": "a measured one from the Crystallography Open Database"}, "ground_state": {"method": "r²SCAN+rVV10", "program": "our DFT code", "energy_above_hull_meV_per_atom": 323, "magnetic_order": "none"}, "notes_on_the_results": {"notes": ["The remaining notes are on the crystal's structure and ground state.", "Its volume ends 8% smaller than in the measured structure from which it began. The calculation leaves out thermal and zero-point expansion.", "In our tests on crystals of molecules, so narrow a gap in r²SCAN+rVV10 was typically 25 to 40% narrower than HSE06's, which may itself be too narrow."]}, "run_times": {"this_property": ["Our DFT code, r²SCAN+rVV10 single point with density of states (68 atoms, 36 k-points, 392-point k-mesh for the density of states): 2.6 min on 16 vCPUs (AMD EPYC)."]}}